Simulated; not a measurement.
{"formula": "CaNiIrGa2", "space_group": "I-4m2", "property": "Bader charges", "method": {"name": "r²SCAN, with Bader's analysis of the density", "program": "our DFT code", "known_error": "In our tests on over 100 crystals, our DFT code's and VASP's mean charges of an element differed by 0.01 e in the median, and by about 0.3 e at most, in perchlorates, where our DFT code's match a calculation with all the electrons."}, "notes": ["A Bader charge is not an oxidation state: in a salt it's usually smaller, and in an alloy it also counts how the atoms share the space.", "Our own script averages the atoms' charges, and gives any maximum of the density on a bond between two like atoms of a non-metal or metalloid to those atoms.", "Electrons between the atoms, as in an electride, count as an atom's unless the density has a maximum there.", "The values leave out spin–orbit coupling."], "values": {"mean_charges_e": {"Ca": 1.42, "Ni": -0.24, "Ir": -1.18, "Ga": 0.0}, "mean_basin_volumes_Å3": {"Ca": 13.4, "Ni": 15.1, "Ir": 23.8, "Ga": 17.1}}, "structure": {"cell": {"a": 4.06, "c": 10.496}, "sites": [["Ca", "2a", 0, 0, 0], ["Ni", "2c", 0, 0.5, 0.25], ["Ir", "2d", 0, 0.5, 0.75], ["Ga", "4e", 0, 0, 0.3754]], "relaxed_in": "r²SCAN", "starting_structure": "a calculated one from the Alexandria database"}, "ground_state": {"method": "r²SCAN", "program": "our DFT code", "energy_above_hull_meV_per_atom": 26, "magnetic_order": "none"}, "run_times": {"this_property": ["Our DFT code, r²SCAN single point with Bader charges (5 atoms, 972 k-points): 18 s on 4 vCPUs (AMD EPYC)."]}}